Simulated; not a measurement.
{"formula": "KHfS2F", "space_group": "P2_1/m", "property": "point defect", "of": {"defect": "S on F's site"}, "method": {"name": "r²SCAN supercell at one k-point, searched from several starting structures in PBEsol, relaxed in VASP, given its energies by single points in our DFT code, corrected for its size, and set against HSE06's band edges", "program": "VASP 6.6.1 for the supercells' structures, with our DFT code for their energies, our DFT code for the band edges and the permittivity, and pydefect 0.10.1 for the correction", "known_error": "This sort of defect wasn't checked systematically, but donors' levels deeper than 0.1 eV were 0.4 eV from measured ones on average, and anion vacancies' 0.6 eV; formation energies were 0.5 eV off for Schottky and Frenkel pairs, nearly all in halides, and a like calculation of neutral oxygen vacancies was 0.8 eV off. All those tests but the oxygen vacancies' had VASP's energies for the supercells, and not our DFT code's. The cells weren't relaxed again in our DFT code, which would usually change the energies only slightly. A capture's relaxation and emission peak are more sensitive to that."}, "notes": ["Charges from +3 to −1 were calculated, in a supercell of 50 atoms whose images lie 10.3 Å apart. There, at one mean-value k-point, away from Γ, VASP relaxed 18 defect structures with PBEsol, and then, with r²SCAN, the best at each charge that the defect held. A relaxation stops, often at its first step in the second functional, once it is predicted to gain under 4 meV more in the first or 8 meV in the second, and that gain is counted. One that runs out of steps may have up to 50 meV left. The size correction (after Kumagai and Oba) uses a static permittivity of 6 to 27 by axis.", "The remaining notes are on the crystal's structure and ground state.", "The gap in r²SCAN is typically 20 to 30% too narrow, by our tests."], "caution": "Some of these results are doubtful; see the notes after them.", "values": {"host_band_gap_eV": 2.75, "stable_charges": [3, 1, -1], "further_charges_may_be_stable": true, "transition_levels": [{"charges": "+3/+1", "above_valence_band_eV": 0.18, "below_conduction_band_eV": 2.57}, {"charges": "+1/-1", "above_valence_band_eV": 1.61, "below_conduction_band_eV": 1.14}], "formation_energy_with_fermi_level_at_valence_band_top_eV": {"+3": null, "+2": -0.59, "+1": null, "0": 1.45, "-1": 2.74}, "formation_energy_with_fermi_level_in_mid_gap_eV": 0.89, "growth_for_these_energies": {"favours_the_defect": "most", "chemical_potentials_from_elements_at_0_K_eV": {"S": 0.0, "F": -3.94}, "in_equilibrium_with": ["solid K₂Hf₃S₇ from our own calculations", "solid K₂HfS₄ (structure by analogy)", "solid K₄Hf₃S₁₄ (structure by analogy)"]}, "opposite_growth": {"chemical_potentials_from_elements_at_0_K_eV": {"S": -2.21, "F": -4.86}, "in_equilibrium_with": ["solid KHfF₅ (structure by analogy)", "solid K₂HfS₂F₂ from our own calculations", "solid HfS from the Materials Project"], "adds_to_formation_energy_eV": 1.29}, "capture_of_a_carrier": {"charge_before": 0, "captures": "electron", "zero_phonon_line_eV": 1.47, "relaxation_energy_eV": 1.28, "mean_phonon_energy_meV": 27, "huang_rhys_factor": 46.9, "classical_barrier_to_nonradiative_capture_eV": 0.01, "emission_peak_if_radiative_eV": null, "emission_width_at_300_K_eV": null}}, "structure": {"cell": {"a": 7.565, "b": 3.702, "c": 8.61, "beta": 107.87}, "sites": [["K", "2e", 0.203, 0.25, 0.3039], ["Hf", "2e", 0.3259, 0.25, 0.8231], ["S", "2e", 0.657, 0.25, 0.3662], ["S", "2e", 0.6822, 0.25, 0.9657], ["F", "2e", 0.0506, 0.25, 0.7591]], "relaxed_in": "r²SCAN", "starting_structure": "a guess, made by putting other elements into another crystal's structure, and relaxing or resizing it with learned potentials"}, "ground_state": {"method": "r²SCAN", "program": "our DFT code", "energy_above_hull_meV_per_atom": 0, "magnetic_order": "none"}, "notes_on_the_results": {"notes": ["Aligned by the mean electrostatic potential, HSE06's valence-band top lies 0.34 eV below r²SCAN's, and its conduction-band bottom 0.20 eV above r²SCAN's, whose gap is 2.21 eV with the supercell's settings. These values leave out spin–orbit coupling, which hardly changes the ground state's gap. Unless it is said below, a deep level stays put while those edges move, so its depth changes by that edge's shift.", "The formation energies and levels are from single points in our DFT code with r²SCAN, at the same k-point, on the structures that VASP relaxed: the perfect cell's and the defect's at charges of +3, +2, +1, 0 and −1. The elements' energies are our DFT code's too, as the chemical potentials are. The structures, the spins, the orbitals that decide which states count and the relaxation that follows a capture are VASP's. So are r²SCAN's own gap and band edges above, and the energy by which the perfect crystal traps a carrier, which therefore compares only roughly with the energies here.", "The level (+3/+1) takes more than one electron at once, but there the charge +2 lies 0.08 eV higher, so near that a negative U isn't shown. The level (+1/−1) takes more than one electron at once (negative U), and there the charge 0 lies 0.33 eV higher.", "At a charge of −1, it has 1 Hf at 2.27 Å and 2 K at 2.91 Å, where F had 1 Hf at 1.98 Å and 2 K at 2.60 Å, and lies 0.8 Å off the site. At a charge of +1, it has 1 S at 2.09 Å and 1 Hf at 2.52 Å, where F had 1 Hf at 1.98 Å and 2 K at 2.60 Å (of which 2 K are now 3.07 to 3.76 Å away), and lies 1.7 Å off the site. At a charge of +3, it has 2 S at 2.11 Å and 1 Hf at 2.56 Å, where F had 1 Hf at 1.98 Å and 2 K at 2.60 Å (of which 2 K are now 3.59 to 3.73 Å away), and lies 1.7 Å off the site.", "At a charge of 0 the defect can capture an electron from the conduction-band bottom, which frees 1.47 eV. The atoms then move, by 5.7 amu^½ Å in mass-weighted distance, and give 1.28 eV to phonons, so the emission peaks at 0.19 eV. Of that relaxation, 0.25 eV is the correction for the cell's size, mostly for the ions' polarisation beyond it. The motion and its forces are only those within the cell. By the forces that set off that motion, the phonons' mean energy is 27 meV, and so the Huang–Rhys factor is 47. That makes the band 0.44 eV wide at half its height in the cold, and 0.63 eV at 300 K. The two states' parabolas cross 0.01 eV up, which is the classical barrier to capture without light. Any error in HSE06's gap passes into these energies. This capture is at the level (0/−1), 1.28 eV above the valence-band top and 1.47 eV below the conduction-band bottom. That isn't among the levels above, since the state at a charge of 0 misses being stable by 0.33 eV where it comes nearest. In that state, with one unpaired electron and 87% of the atoms' spin on two S, it has 1 Hf at 2.40 Å, 1 S at 2.73 Å and 1 K at 2.98 Å, where F had 1 Hf at 1.98 Å and 2 K at 2.60 Å (of which 1 K is now 3.22 Å away), and lies 1.3 Å off the site. Stiff modes rule the phonons' mean energy, so the Huang–Rhys factor is a lower bound. By these energies so much of what the capture frees goes to phonons that it would hardly give light, so its peak and width are only for information. In our tests in GaN, this method's emission peaks were 0.15 to 0.9 eV too low.", "That near the valence-band top, and at so high a charge, (+3/+1) may not lie in the gap at all, given the error of the correction for the cell's size.", "F₂ is taken as no richer than at 1000 K and 1 bar, and all else is at 0 K. With the Fermi level near enough to the valence-band top, or less than 0.01 eV below the conduction-band bottom, its energy is below zero, so it would form until it had pushed the Fermi level back.", "The size correction reaches 1.8 eV, so the energy at a charge of +3 is less sure. The level (+3/+1) lies inside r²SCAN's own valence band, and would leave the gap if it moved with that edge to HSE06's. By this method, the last hole at a charge of +3 is bound hardly more deeply, if at all, than one that traps itself in the perfect crystal, which gains 0.26 eV with its self-interaction avoided. So it may belong or pass to the host, and that charge may not be stable. Only the nearest neighbours are listed, so longer bonds may be left out. HSE06 often makes so wide a gap too narrow, by a few tenths of an eV or, in the widest, by over 2 eV, so levels may lie further from one edge or both than is given, and one just inside the true gap may be missed. The edges' error also passes into the formation energies of charged states, and of those with a shallow or localised carrier.", "With two or more holes, this defect may have a lower structure than the search found, since the atoms around it can then bond or move in more ways than were tried. So the values that this is likeliest to change aren't given, and the others are for the structures that were found."]}, "run_times": {"this_property": ["Our DFT code, r²SCAN single point (10 atoms, 36 k-points): 15 s on 4 vCPUs (Intel Xeon).", "Our DFT code, HSE06 single point with band energies (10 atoms, 48 k-points, bands at 2 k-points): 1.9 min on 16 vCPUs (Intel Xeon).", "Our DFT code, r²SCAN single point with band energies (10 atoms, 80 k-points, bands at 4 k-points): 20 s on 4 vCPUs (Intel Xeon).", "Our DFT code, r²SCAN DFPT Γ-point phonons, permittivity and Born charges with their ground state (10 atoms, 72 k-points, further k-points of its own for the field's response): 42 s on 16 vCPUs (AMD EPYC).", "pydefect, finite-size charge corrections, 21 runs: 2 s each on 4 vCPUs (Intel Xeon), summing to 42 s.", "Our DFT code, r²SCAN single point, 6 runs (50 atoms, 1 k-point): from 23 s (charged cell) to 63 s (spin-polarised) on 4 vCPUs (Intel Xeon), summing to 3.7 min.", "Its runs, timed or not, include those on the perfect crystal, and any on an element, but not those behind its hull of competing phases."]}}